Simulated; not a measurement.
{"formula": "SrY2Ge2", "space_group": "P4/mbm", "property": "optical response and colour of a metal", "method": {"name": "r²SCAN", "program": "dft", "known_error": "In our tests on 21 metals, its reflectance near 633 nm missed the measured one by 4 percentage points in the median, but by 19 to 28 in copper, TiN and AuAl₂, and in an earlier test by 38 in VN."}, "notes": ["The spectrum is that of independent particles, without local fields or spin–orbit coupling. The free electrons' damping isn't calculated, but taken as 0.1 eV. The transitions between bands are smeared by 0.1 eV, and their lifetimes, which would smooth peaks and dips, are left out.", "A reflectance is a flat surface's at normal incidence, and the colour is that of its mirror reflection in daylight. They and ε are means over polarisations. The film is free-standing and has that mean ε, and the sunlight is AM1.5G. The sphere is far smaller than the wavelength, and a value for a range is a mean over photon energy. The dip is the lowest clear local minimum from 390 to 750 nm, and its place is only rough.", "The lowest plasmon is taken as the first energy at which ε₁ rises through zero with an ε₂ under 2, or under 5 if that zero is sharp. The strongest peak of energy loss can lie far higher. Over 8 eV ε₁ often grazes zero, so the plasmon can be many eV wide, and another zero could have counted. Its energy hasn't been tested against measurement."], "structure": {"cell": {"a": 7.794, "c": 4.337}, "sites": [["Y", "4g", 0.1746, 0.6746, 0], ["Sr", "2b", 0, 0, 0.5], ["Ge", "4h", 0.3846, 0.8846, 0.5]], "relaxed_in": "r²SCAN", "starting_structure": "a guess, made by putting other elements into a known structure and scaling its cell"}, "values": {"unscreened_plasma_energy_of_free_electrons_eV": 1.77, "least_unscreened_plasma_energy_over_polarisations_eV": 1.71, "polarisation_of_plasmon_and_onset": "none, as they are those of the mean ε", "lowest_plasmon_eV": 13.6, "interband_onset_eV": null, "reflectance_percent": {"450 nm": 50, "550 nm": 44, "633 nm": 45, "650 nm": 45}, "permittivity_at_633_nm": {"ε1": 7.2, "ε2": 16}, "dip_in_reflectance": {"wavelength_nm": 520, "reflectance_percent": 44}, "interband_ε2": {"0.5 eV": 18, "0.75 eV": 15, "1 eV": 19, "1.25 eV": 19, "1.5 eV": 16, "2 eV": 16, "3 eV": 13, "5 eV": 7.5}, "colour_CIELAB": {"L*": 72, "a*": 2, "b*": -5, "C*": 5}, "sunlight_absorbed_by_an_opaque_piece_percent": 54, "daylight_through_a_10_nm_film_percent": 29, "width_of_hyperbolic_range_eV": 0.0, "absorption_of_a_small_sphere_in_water_um2_per_um3": {"400 to 700 nm": 14, "700 to 1350 nm": 4.8}, "mean_interband_ε2_from_800_to_2500_nm": 17}, "ground_state": {"method": "r²SCAN", "program": "dft", "energy_above_hull_meV_per_atom": 223, "magnetic_order": "none"}, "notes_on_the_results": {"notes": ["The free electrons' plasma energy is 1.77 eV (1.8 across c and 1.7 along c). The mean ε₁ first rises through zero at 0.30 eV, but with an ε₂ of 33 that is too damped to count as a plasmon. The lowest zero that is sharp, or has little loss, is the plasmon at 13.60 eV.", "Up to 8 eV, the mean ε₂ of the transitions between bands has local peaks of 21 at 1.1 eV and 18 at 2.6 eV. It is already over 1 at 0.3 eV, the lowest energy that is looked at, so no onset is given. A clear window, in which it stays under 1 just above the plasmon, is looked for only where the plasmon lies under 5 eV.", "At 633 nm, depending on the polarisation, it reflects 42% across c and 49% along c, a contrast of 7 points.", "The absorption of a small sphere of it in water has no strong, clear peak between 0.5 and 5 eV, but rises to 68 μm² per μm³ by 5 eV. The sphere's plasmon needs ε₁ near −3.5 and a small ε₂.", "From 2.67 eV to 3.10 eV, ε₁ is negative for one polarisation and positive for another, and that is the widest of several such stretches. But to count as hyperbolic it has to be larger in size than ε₂ in both, and no such range is 0.05 eV wide. Within that stretch it comes nearest at 2.84 eV, where ε is −2.6 + 14i across c and 6.9 + 14i along c."]}, "run_times": {"this_property": ["r²SCAN single point with independent-particle optics (10 atoms, 216 k-points, 165 bands, k·p interpolation between the k-points): 99 s on 4 vCPUs (AMD EPYC)."]}}